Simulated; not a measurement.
{"formula": "Na2Hg2OsO6", "space_group": "C2/m", "property": "refractive index and optical absorption", "method": {"name": "r²SCAN by independent particles, moved to HSE06's gap, without excitons, local fields, phonons or spin–orbit coupling", "program": "dft"}, "notes": ["The onsets share the error of HSE06's gap. In our tests on 13 compounds of Ru, Rh or Os without moments, to which it gave under 2.3 eV, HSE06's gap was always wider than the measured one, by 0.35 eV on average.", "Coordinates of k are in the reciprocal axes of the conventional cell."], "caution": "Some of these results are doubtful; see the notes after them.", "values": {"refractive_index_at_long_wavelengths": 2.19, "electronic_permittivity": 4.81, "refractive_index_at_589_nm": 2.37, "refractive_index_at_589_nm_by_polarisation": {"along b": 2.1, "nearly perpendicular to the bc plane": 2.24, "at 9° from c": 2.74}, "birefringence_at_long_wavelengths": 0.468, "birefringence_at_589_nm": 0.637, "abbe_number": null, "onset_of_direct_absorption_at_1_per_μm_eV": 2.27, "onset_above_band_gap_eV": 0.13, "onset_of_direct_absorption_at_10_per_μm_eV": 3.75, "direct_absorption_at_589_nm_per_μm": 0, "efficiency_of_an_ideal_solar_cell_0.5_μm_thick_by_direct_absorption_percent": 15.5}, "structure": {"cell": {"a": 5.592, "b": 10.378, "c": 6.515, "beta": 111.37}, "sites": [["Na", "4g", 0, 0.3303, 0], ["Hg", "4h", 0, 0.1391, 0.5], ["Os", "2a", 0, 0, 0], ["O", "4i", 0.3328, 0, 0.1534], ["O", "8j", 0.0527, 0.147, 0.8187]], "relaxed_in": "r²SCAN", "starting_structure": "a calculated one from the Alexandria database"}, "ground_state": {"method": "r²SCAN", "program": "dft", "energy_above_hull_meV_per_atom": 36, "magnetic_order": "none"}, "notes_on_the_results": {"notes": ["The shift to HSE06's gap, of 1.14 eV, is probably set by d or f levels. It would then be false for the other transitions, and this spectrum far from the real one.", "Every transition is moved up by 1.14 eV, which makes the least direct gap 2.15 eV, as in HSE06. That is also its band gap, to within 0.02 eV.", "The transition across r²SCAN's least direct gap, at the zone-boundary point k = (0, 1, 0.5), is forbidden or nearly so: its Kane energy 2|p|²/m is under 0.01 eV. The first transition at that point whose mean Kane energy is 1 eV or more lies 1.80 eV higher.", "Some polarisation reaches 1 per μm at 2.26 eV, and at 2.45 eV all of them do, a spread of 0.19 eV. The first polarisation lies along b and the last nearly perpendicular to the bc plane, 90° apart.", "Up to 9 eV, the mean ε₂, smoothed by 0.1 eV, has 5 peaks, of which the lowest in energy and the most prominent are 0.82 at 2.5 eV, 6.9 at 4.1 eV, 5.9 at 4.6 eV and 5.7 at 5.6 eV.", "The mean index rises by 0.0697 from 656 to 486 nm, for an Abbe number of 19.7, which doesn't count, since the crystal absorbs at or near those wavelengths.", "Sunlight (AM1.5G) offers 11.6 mA/cm² above the band gap of 2.14 eV, of which a film 500 nm thick on a mirror, with no reflection at its front, absorbs 9.2. With only the radiative loss of a perfect absorber with that gap, a film's efficiency would be 15.5%. That is as uncertain as the absorption near the edge.", "The shift exceeds the gap that it corrects, so the strength of the absorption near the edge is uncertain. If p, d or f levels of Hg and Os form a band edge, spin–orbit coupling mixes them, which can brighten a weak or forbidden transition, though not one that parity forbids, and can shrink the spread between polarisations.", "Spin–orbit coupling, which is left out, widens the least direct gap by 0.07 eV, and may move the onsets by as much.", "The remaining notes are on the crystal's structure and ground state.", "At its size, the gap in r²SCAN is typically 20 to 40% too narrow, by our tests, and can be under half the real one."], "on_the_method": {"known_error": "In our test on pyrite, in which so large a shift was set by d levels, this method put the edge of absorption over 1 eV too high."}}, "run_times": {"this_property": ["HSE06 single point with band energies (11 atoms, 100 k-points, bands at 5 k-points): 27 s on 16 vCPUs (Intel Xeon).", "r²SCAN single point with independent-particle optics (11 atoms, 100 k-points, 97 bands, k·p interpolation between the k-points): 33 s on 4 vCPUs (AMD EPYC).", "r²SCAN single point with independent-particle optics (11 atoms, 100 k-points, 1 k-point for the optics, 21 empty bands): 12 s on 4 vCPUs (AMD EPYC).", "Together these used 10 vCPU-minutes."]}}